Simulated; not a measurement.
{"formula": "K5AgO2Se", "space_group": "P4/mmm", "property": "relaxed structure and formation energy", "method": {"name": "r²SCAN+rVV10", "program": "dft"}, "notes": ["A learned potential took the relaxation's first steps, and DFT finished it. No distortion of lower symmetry was looked for, except any that an order of spins or orbitals brings, so the crystal may be unstable against one.", "The hull is built from a list of measured and predicted phases of these elements, in the same method. Most of those were relaxed by a learned potential and then loosely by DFT, which in a few left the potential's cell as it was.", "In our tests the cohesive energies of 22 transition metals missed by 0.4 eV per atom on average, and a compound carries its elements' errors in proportion.", "A label such as K1 counts that element's sites, in the structure's order.", "The formation energy is relative to bcc K, fcc Ag, O₂ molecules and trigonal Se.", "Our list of phases has no other structure of this formula, so none was compared.", "r²SCAN+rVV10 puts Cu's and Ag's filled d levels too high, so such a compound's gap is typically 0.6 to 1.1 eV too narrow, and can close."], "structure": {"cell": {"a": 5.222, "c": 9.167}, "sites": [["K", "1a", 0, 0, 0], ["K", "4i", 0, 0.5, 0.2457], ["Ag", "1b", 0, 0, 0.5], ["O", "2g", 0, 0, 0.2815], ["Se", "1c", 0.5, 0.5, 0]], "relaxed_in": "r²SCAN+rVV10", "before_relaxation": {"source": "a calculated one from the Open Quantum Materials Database", "space_group": "P4/mmm", "cell": {"a": 5.27, "c": 9.208}, "sites": [["K", "1a", 0, 0, 0], ["K", "4i", 0, 0.5, 0.2456], ["Ag", "1b", 0, 0, 0.5], ["O", "2g", 0, 0, 0.2798], ["Se", "1c", 0.5, 0.5, 0]]}}, "values": {"formation_energy_eV_per_atom": -1.172, "energy_above_hull_meV_per_atom": 0, "cohesive_energy_eV_per_atom": 2.97, "band_gap_eV": 1.74, "gap_is_direct": false, "least_direct_gap_eV": 1.84, "density_g_per_cm3": 2.75, "volume_Å3_per_atom": 27.78, "magnetic_order": "none", "dimensions_of_bonding": 3, "is_polar": false, "nearest_neighbours_Å": {"Ag–O": 2.0, "K–O": 2.58, "K–Se": 3.45}, "neighbours": {"K1": "2 O at 2.58 Å (180° apart), 8 K at 3.45 Å and 4 Se at 3.69 Å [KO₂Se₄ octahedron, uneven bonds]", "K2": "2 O at 2.63 Å (166° apart), 2 K at 3.45 Å and 2 Se at 3.45 Å [KO₂Se₂, with angles of 95, 98 and 166°]", "Ag": "2 O at 2.00 Å (180° apart)", "O": "1 Ag at 2.00 Å and 5 K (1 at 2.58 and 4 at 2.63 Å) [OAgK₅ octahedron, angles 83 to 97°]", "Se": "12 K (8 at 3.45 and 4 at 3.69 Å) [SeK₁₂ cuboctahedron]"}, "shortest_distances_of_other_pairs_Å": {"K–Ag": 3.5}, "lowest_mixture_of_other_formulas": [{"formula": "K3AgO2", "space_group": "P2_12_12_1", "share_of_atoms": 0.667, "formation_energy_eV_per_atom": -1.097, "structure_is_from": "the Materials Project"}, {"formula": "K2Se", "space_group": "Fm-3m", "share_of_atoms": 0.333, "formation_energy_eV_per_atom": -1.292, "structure_is_from": "the Materials Project"}], "energy_above_that_mixture_meV_per_atom": -10}, "notes_on_the_results": {"notes": ["The relaxed crystal is itself among the listed phases, one from OQMD.", "No moments survive from a start with parallel spins.", "The band gap is indirect, from Z to X. The least direct gap lies at X."], "on_the_method": {"known_error": "On compounds with a large volume per atom in our tests, it missed measured formation enthalpies by 0.06 eV per atom and volumes by 1.7% on average. Its competing phases and elements may have used any of our builds. Put on one zero, their energies agreed within 0.13 meV per atom in nine of ten, but about one magnetic run in fifty ended in another state."}}, "run_times": {"relaxation_and_ground_state": ["The learned potential PET-MAD, first guess at the structure, which DFT may not use (9 atoms): 13 s on 4 vCPUs (Intel Xeon).", "r²SCAN+rVV10 single point, 2 runs (9 atoms): 10 s (36 k-points, spin-polarised) and 12 s (150 k-points) on 4 vCPUs (Intel Xeon).", "r²SCAN+rVV10 relaxation (9 atoms, 36 k-points, 5 steps): 11 s on 4 vCPUs (Intel Xeon).", "r²SCAN+rVV10 single point with band energies, 2 runs (9 atoms, 36 k-points): 8 s (bands at 17 k-points) and 12 s (bands at 45 k-points) on 4 vCPUs.", "Together these used 4.4 vCPU-minutes."]}}